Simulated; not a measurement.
{"formula": "CaCu2", "space_group": "C2/m", "property": "orbital make-up of the electronic states", "method": {"name": "r²SCAN, with Löwdin's projections of the states", "program": "our DFT code", "known_error": "In our tests on 61 crystals, our DFT code and VASP agreed within 0.05 eV on a centre and 1 point on a share nine times in ten, but another choice of orbitals often changes a share by 10 to 60% of itself, and typically moves a centre by 0.1 eV, or by 0.3 for an early metal's d and 0.7 for a metal's p."}, "notes": ["Our DFT code projects the states on free atoms' orbitals, made orthogonal by Löwdin's method, and our own script averages over energy, so counts and shares are approximate.", "A shell's centre is the mean energy of the middle 80% of its filled states, over all its element's atoms, and its marks are the means around their 10% and 90% points. Its count includes its share of the bonds, so a formally empty shell has one too.", "Energies are from the Fermi level, and states are counted down to −12 eV. A shell may have gaps between its marks, so its centre is a mean and needn't be a level. Weight in a distant band can pull a mark far out, and the centre too.", "Densities of states are of both spins, and are converged to about 5%, except beside narrow peaks and in dips. Those at the Fermi level are averaged over about 0.1 eV, so beside a steep edge they take in its tail.", "The empty d shell of Ca is projected on for the shares, and not for the counts.", "The d shell of Ca is wide enough to take in part of the neighbours' states, so its weight at the Fermi level can be too high."], "caution": "Some of these results are doubtful; see the notes after them.", "values": {"filled_shells": {"Cu 3d": {"electrons_per_atom": 9.8, "centre_eV": -3.02, "lower_mark_eV": -4.0, "upper_mark_eV": -2.2}}, "states_at_the_fermi_level_per_eV_per_atom": 0.45, "mean_states_per_eV_per_atom_in_ranges_from_the_fermi_level": {"−1.5 to 0 eV": 0.38, "−0.3 to 0 eV": 0.4, "0 to 0.3 eV": 0.48, "0 to 1.5 eV": 0.51}, "shares_at_the_fermi_level_percent": {"Ca 3d": 33, "Cu 3d": 12, "the rest": 55}, "states_at_the_fermi_level_per_eV_per_atom_of_its_element": {"Ca 3d": 0.45, "Cu 3d": 0.079}}, "structure": {"cell": {"a": 10.407, "b": 4.124, "c": 5.674, "beta": 108.8}, "sites": [["Ca", "4i", 0.1072, 0, 0.3078], ["Cu", "4i", 0.2196, 0, 0.8838], ["Cu", "4i", 0.3979, 0, 0.3024]], "relaxed_in": "r²SCAN", "starting_structure": "a calculated one from the Alexandria database"}, "ground_state": {"method": "r²SCAN", "program": "our DFT code", "energy_above_hull_meV_per_atom": 33, "magnetic_order": "none"}, "notes_on_the_results": {"notes": ["Within 1.5 eV of the Fermi level the density of states, per eV and atom and averaged over about 0.1 eV, is highest (0.58) at +1.30 eV. Within 1.5 eV of the Fermi level it is lowest (0.34) at the lower end of that range.", "The rest of the states lies in shells that aren't named, such as most elements' outer s, or in no orbital, as between the atoms. At the Fermi level it is so large that the named shells are a poor description. Most metals' empty p shells aren't projected on, so their neighbours' counts and shares take in part of that weight.", "The remaining notes are on the crystal's structure and ground state.", "Another structure of this formula, one built by analogy with a form of EuCu₂, in space group Imma, lies 11 meV per atom below the crystal."]}, "run_times": {"this_property": ["Our DFT code, r²SCAN single point with density of states, 2 runs (6 atoms, 567 k-points, 3,468-point k-mesh for the density of states): 38 to 55 s each on 16 vCPUs (Intel Xeon).", "Of these, the runs added for the analysis of the shells (methods run: r²SCAN) used 15 vCPU-minutes.", "Of these, the runs added for the analysis of the Fermi level (methods run: r²SCAN) used 10 vCPU-minutes.", "A calculation may also rest on runs that weren't added for it."]}}